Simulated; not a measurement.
{"formula": "Ti2Co3Sn", "space_group": "P-3m1", "property": "magnetic ground state among collinear orders", "method": {"name": "r²SCAN", "program": "dft", "known_error": "On metals of V to Ni other than oxides and halides in our tests, it told rightly whether a magnet has a net moment or is an antiferromagnet in 82 of 96, made strong magnets' net moments 14% too large on average, and gave moments to 13 of 22 that have no magnetic order. Its competing phases and elements may have used any of our builds. Put on one zero, their energies agreed within 0.13 meV per atom in nine of ten, but about one magnetic run in fifty ended in another state."}, "notes": ["The moments are spins alone, and a site's is that within a sphere whose radius is about 0.4 of its atom's shortest bond.", "A label such as Ti1 counts that element's sites, in the structure's order.", "The values with spin–orbit coupling rest on a further run, with no atom moved and the spins started along c. All the others leave it out.", "The polarisation is averaged over about 0.1 eV.", "r²SCAN can give a metal moments that are too large, or that the real one lacks, and can choose the wrong order."], "caution": "Some of these results are doubtful; see the notes after them.", "values": {"magnetic_order": "ferromagnetic", "kind_of_order_is_decided_in_this_method": true, "net_moment_μB_per_formula_unit": 3.0, "magnetisation_T": 0.42, "site_moments_μB": {"Ti1": -0.35, "Ti2": -0.21, "Ti3": -0.17, "Co1": 1.24, "Co2": 1.28, "Co3": 1.43}, "spin_polarisation_at_fermi_level_percent": 100, "whole_band_gap_of_the_insulating_spin_eV": 0.86, "with_spin_orbit": {"sizes_of_spin_moments_μB": {"Ti": {"from": 0.17, "to": 0.35}, "Co": {"from": 1.24, "to": 1.43}}, "net_spin_moment_μB_per_formula_unit": 3.0}, "without_it_on_the_same_k_points": {"sizes_of_spin_moments_μB": {"Ti": {"from": 0.17, "to": 0.36}, "Co": {"from": 1.24, "to": 1.43}}, "net_spin_moment_μB_per_formula_unit": 3.0}, "list_of_orders": [{"order": "parallel spins", "energy_meV_per_magnetic_atom": 0}, {"order": "spins opposed in all of the Co3–Co3 pairs at 2.92 Å, none of the Co2–Co2 pairs at 3.00 Å and none of the Co1–Co3 pairs at 3.00 Å", "energy_meV_per_magnetic_atom": 28}, {"order": "spins opposed in none of the Co3–Co3 pairs at 2.92 Å, all of the Co2–Co2 pairs at 3.00 Å and none of the Co1–Co3 pairs at 3.00 Å", "energy_meV_per_magnetic_atom": 50}]}, "structure": {"cell": {"a": 4.257, "c": 10.508}, "sites": [["Ti", "1a", 0, 0, 0], ["Ti", "1b", 0, 0, 0.5], ["Ti", "2d", "1/3", "2/3", 0.1681], ["Co", "2c", 0, 0, 0.2395], ["Co", "2d", "1/3", "2/3", 0.4184], ["Co", "2d", "1/3", "2/3", 0.9246], ["Sn", "2d", "1/3", "2/3", 0.6683]], "relaxed_in": "r²SCAN", "starting_structure": "a calculated one from the Alexandria database"}, "ground_state": {"method": "r²SCAN", "program": "dft", "energy_above_hull_meV_per_atom": 0}, "notes_on_the_results": {"notes": ["By their coarse meshes of k-points, the list's energies can be several meV off.", "The opposed moments on Ti are too small to count in the order's name, and over 0.5 μB they would make it ferrimagnetic.", "This is the lowest state found from 35 collinear starts. The list's distances and energies, per Co, are from rougher runs with fewer k-points, on the structure relaxed from parallel spins. With the two compared states relaxed and with the full k-points, the best other state lies 24 meV per Co higher. The best other state turns over less often than the simplest orders do, as with two layers up and two down, or unevenly, as with one spin in four. Against parallel spins, the lowest of the simplest lies at +80 meV per Co with the full k-points. The list leaves out further states, from +54 up.", "It is a half-metal, with its gap in the minority spin."]}}